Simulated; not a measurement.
{"material": "amorphous B₅₆Si₂₃Ca₂₁ oxide", "nominal_atomic_percent": {"B": 22.31, "Ca": 8.37, "O": 60.16, "Si": 9.16}, "how_its_cells_were_made": "The learned potential PET-MAD-S 1.6 cooled 6 melts of about 98 atoms (starting temperature 3500 to 4400 K) at 97 to 120 K/ps, with its pressure corrected to DFT's, to 45% of their starting temperature, and then to 300 K in a few ps. VASP, in r²SCAN+rVV10 without spin, then relaxed each glass's atoms and volume at 0 K. Springs kept the hot anions from pairing. So fast a quench leaves more disorder than a real glass has, and the composition may really crystallise or unmix.", "caution": "Some of these results are doubtful; see the notes after them.", "cell": "Number 4 of 6. One cell's values scatter about the glass's.", "atoms_in_the_cell": {"B": 22, "Ca": 8, "O": 59, "Si": 9}, "structure": {"method": "A learned potential's quench, last relaxed in r²SCAN+rVV10 by our DFT code.", "cubic_cell_side_angstrom": 10.509, "positions_angstrom": {"B": [[7.19, 5.46, 8.52], [4.39, 8.36, 3.74], [10.44, 0.51, 2.08], [0.6, 7.67, 9.55], [9.92, 5.03, 3.33], [2.79, 1.29, 8.55], [1.43, 4.4, 1.98], [8.42, 8.67, 6.56], [9.9, 3.27, 5.13], [7.57, 7.13, 2.06], [5.2, 7.15, 1.61], [8.72, 6.44, 7.0], [3.38, 7.86, 6.17], [10.01, 0.03, 7.41], [8.45, 5.72, 0.14], [7.55, 2.44, 8.73], [4.72, 4.65, 1.15], [10.38, 5.27, 9.22], [1.75, 4.66, 7.91], [5.69, 9.53, 0.48], [5.42, 4.35, 3.58], [10.15, 6.79, 4.9]], "Ca": [[6.58, 1.56, 5.81], [10.37, 7.85, 2.14], [10.35, 2.31, 10.11], [2.37, 5.52, 4.67], [5.78, 6.25, 5.83], [1.66, 9.49, 4.61], [8.57, 10.02, 9.94], [4.46, 6.68, 9.15]], "O": [[6.39, 6.57, 2.28], [6.07, 10.37, 7.05], [6.61, 3.8, 4.14], [7.12, 2.71, 7.58], [2.72, 1.16, 2.25], [1.67, 4.16, 0.67], [2.36, 1.89, 7.27], [9.2, 9.37, 7.43], [7.81, 7.51, 7.03], [0.58, 5.38, 2.4], [2.11, 3.65, 2.96], [8.72, 2.69, 4.71], [7.68, 2.1, 2.3], [9.56, 4.97, 10.29], [2.06, 0.04, 8.74], [10.39, 8.37, 10.41], [9.8, 6.54, 6.21], [3.89, 9.75, 3.56], [0.76, 7.42, 4.52], [8.02, 8.25, 2.77], [9.87, 0.84, 8.43], [5.25, 1.3, 2.71], [8.53, 6.63, 1.17], [4.57, 4.95, 4.41], [5.65, 8.08, 0.54], [4.42, 10.12, 0.89], [4.27, 3.71, 0.25], [10.5, 4.27, 4.44], [4.23, 1.11, 8.55], [1.87, 4.91, 6.65], [3.46, 7.8, 4.78], [8.91, 4.32, 2.61], [4.21, 9.0, 8.58], [0.0, 2.75, 6.22], [1.86, 1.58, 4.71], [1.95, 7.94, 9.21], [4.0, 6.95, 6.9], [7.32, 5.62, 9.91], [4.55, 5.97, 0.87], [8.34, 8.94, 5.24], [0.14, 6.55, 8.87], [6.02, 5.53, 7.96], [9.35, 6.25, 3.88], [0.39, 0.2, 6.34], [2.82, 4.74, 8.86], [0.53, 4.25, 8.6], [2.32, 2.2, 9.65], [6.19, 10.0, 9.67], [9.81, 0.5, 0.91], [8.4, 5.36, 7.77], [5.3, 4.13, 2.25], [5.82, 8.33, 4.37], [4.26, 7.62, 2.56], [8.01, 2.19, 9.87], [0.31, 9.96, 2.86], [2.51, 8.83, 6.7], [0.28, 1.85, 2.53], [7.18, 0.09, 3.85], [6.83, 10.14, 1.34]], "Si": [[4.05, 0.26, 2.29], [1.19, 1.67, 6.23], [2.82, 3.65, 10.08], [6.75, 0.8, 2.42], [2.62, 9.13, 8.34], [7.26, 8.98, 4.03], [5.21, 10.33, 8.4], [1.75, 2.06, 3.15], [7.97, 3.28, 3.35]]}}, "density": {"method": "The volume that VASP's r²SCAN+rVV10 gave after the learned potential's quench.", "known_error": "It was 4% from the measured density (root mean square) in 45 oxide glasses and dense films.", "g_per_cm3": 2.51}, "thermal_conductivity": {"method": "Calculated by the harmonic theory of Allen and Feldman, in r²SCAN+rVV10 without spin, by our plane-wave PAW DFT code. That relaxed the cell's atoms again at its volume, to 0.003 eV/Å, and found its force constants by perturbation theory, at 500 eV and Γ. They were interpolated to 4×4×4 wavevectors, with the long-ranged forces of the Born charges. A mode's diffusivity sums its couplings to the others by the heat flux, and we gave that sum's delta function a Gaussian's standard deviation of 1.7 meV, which is four spacings of the lower half of the modes. The modes have Bose–Einstein statistics, and the structure is frozen at every temperature. Anharmonicity, the long free paths of sound waves, any electrons' heat and a film's interfaces are left out.", "known_error": "It usually reads low, and it failed its check on films. For about 55 bulk oxide glasses at room temperature, it gave a median 0.8 of the measured value, and 0.65 to 1.1 for eight in ten. About a quarter of those were measured as diffusivities, which we multiplied by our own heat capacities. For 19 oxide and nitride films the median was 0.8 too, but that range was 0.5 to 1.6, and it predicted the changes between one laboratory's films no better than assuming none. In–Zn and In–Ga–Zn oxides read 0.45 to 0.75, and no oxide of Hf or Zr could be checked. Other temperatures are nearly unchecked, and the cold values can be much lower still, as Si₃N₄'s was at 100 K.", "at_300_k_w_per_m_k": 0.735, "along_x_y_and_z_at_300_k_w_per_m_k": [0.684, 0.678, 0.842], "by_temperature_w_per_m_k": {"100 K": 0.391, "150 K": 0.523, "200 K": 0.613, "250 K": 0.681, "300 K": 0.735, "400 K": 0.814, "500 K": 0.868, "600 K": 0.906}}, "dielectric_response": {"method": "Perturbation theory in r²SCAN+rVV10 by our DFT code, on a shifted 2×2×2 mesh, with the ions' part from the harmonic modes at Γ. One soft mode can dominate that part in a cell.", "known_error": "These weren't themselves checked against measurements. In 356 oxide cells both constants were a median 2% above those of a method in VASP, whose static constant erred by about 25% against measured oxides. That one was 1.6 to 1.8 times too high for five of nine films with much La or Zr, and only 0.4 to 0.6 of the four highest measured constants, those of Nb₂O₅, SrTa₂O₆, LaLuO₃ and a bismuth borate.", "electronic_dielectric_constant": 2.52, "static_dielectric_constant": 6.44, "mean_born_charges_e": {"B": 2.26, "Ca": 2.42, "O": -1.66, "Si": 3.19}}, "notes_on_the_results": {"caution": ["In this cell, as last relaxed in r²SCAN+rVV10 by our DFT code, boron has only two neighbours within 2 Å at 1 of 22 sites. The learned potential's fast quench often leaves such atoms, which a real glass needn't have. In r²SCAN+rVV10, cells with them typically have a harmonic mode at 1,800 to 2,100 cm⁻¹, which cells without them lack."]}, "run_times": ["r²SCAN+rVV10 relaxation, perturbation theory with a field and Allen–Feldman sums in our DFT code (98 atoms): 400 s on 16 vCPUs (AMD EPYC)."]}